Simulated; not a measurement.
{"formula": "YOs2", "space_group": "P6_3/mmc", "property": "relaxed structure and ground state", "method": {"name": "r²SCAN", "program": "VASP 6.6.1", "in_general": "The crystal is relaxed with density functional theory in VASP, a plane-wave PAW code, using r²SCAN, a meta-GGA functional, with spin. DFT starts from a learned potential's guess (PET-MAD or PET-OMat) where that lies near the starting structure, and from the starting structure too where the guess goes far. A few collinear magnetic orders are tried wherever a moment survives, and the relaxation keeps the starting symmetry unless such an order lowers it. All this is at 0 K, for perfectly ordered crystals, without zero-point energy, spin–orbit coupling, a Hubbard U or long-range dispersion forces. VASP gives the energies, forces and stresses, and our own optimiser moves the atoms and the cell, with the stress corrected for the finite cutoff."}, "structure": {"cell": {"a": 5.273, "c": 8.906}, "sites": [["Y", "4f", "1/3", "2/3", 0.0656], ["Os", "2a", 0, 0, 0], ["Os", "6h", 0.8289, 0.6578, 0.25]], "relaxed_in": "r²SCAN", "starting_structure": "a calculated one from the Materials Project", "before_relaxation": {"space_group": "P6_3/mmc", "cell": {"a": 5.278, "c": 8.931}, "sites": [["Y", "4f", "1/3", "2/3", 0.0657], ["Os", "2a", 0, 0, 0], ["Os", "6h", 0.8288, 0.6576, 0.25]]}}, "values": {"volume_Å3_per_atom": 17.87, "density_g_per_cm3": 14.53, "formation_energy_eV_per_atom": -0.332, "cohesive_energy_eV_per_atom": 7.07, "band_gap_eV": 0.0, "magnetic_order": "none"}, "notes_on_the_results": {"notes": ["Relaxed YOs₂: space group P6_3/mmc, 12 atoms in the primitive cell, 17.87 Å³ per atom, 14.53 g/cm³", "Neighbours: Y has 12 Os (3 at 3.10, 6 at 3.11 and 3 at 3.18 Å) and 4 Y (3 at 3.26 and 1 at 3.28 Å). Os1 has 6 Os at 2.72 Å and 6 Y at 3.10 Å [icosahedron]. Os2 has 6 Os (2 at 2.57, 2 at 2.71 and 2 at 2.72 Å) and 6 Y (4 at 3.11 and 2 at 3.18 Å) [icosahedron].", "Formation energy: −0.332 eV per atom, from hcp Y (space group P6_3/mmc, ferromagnetic in r²SCAN, unlike the real metal; the moments lower it by about 40 meV per atom) and hcp Os (space group P6_3/mmc).", "Cohesive energy: 7.07 eV per atom, from free atoms. The elements' own are Y 4.13, Os 8.04. These all leave out spin–orbit coupling, which usually lowers a free atom's energy more than a bound one's, and so would probably lower the crystal's cohesive energy.", "Magnetism: no moments. No lower state came from starting with parallel or opposed spins.", "Band gap (r²SCAN): none, so it is a metal. The density of states at the Fermi level, averaged over about 0.1 eV, is 1.06 per eV per atom."]}, "run_times": {"this_calculation": ["VASP, r²SCAN single point, 8 runs (12 atoms, light settings): from 5.5 min (144 k-points) to 11 min (144 k-points, spin-polarised) on 4 vCPUs, summing to 68 min.", "VASP, r²SCAN single point, 2 runs (12 atoms): 3.8 min (320 k-points) and 4.3 min (144 k-points, spin-polarised, light settings) on 16 vCPUs.", "The learned potential PET-OMat, finite-difference Hessian to precondition DFT's relaxation, 2 runs (12 atoms): 10 s each on 4 vCPUs (AMD EPYC).", "VASP, r²SCAN relaxation, 2 runs (12 atoms): 6.8 min (144 k-points, 3 steps) and 6.8 min (320 k-points, 2 steps) on 16 vCPUs (AMD EPYC).", "VASP, r²SCAN single point with band energies (12 atoms, 320 k-points, bands at 64 k-points): 6.2 min on 16 vCPUs (AMD EPYC).", "Together these used 12 vCPU-hours."]}}